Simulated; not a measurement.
{"formula": "WCo3", "space_group": "I4/mmm", "property": "Bader charges", "method": {"name": "r²SCAN, with Bader's analysis of the density", "program": "our DFT code", "known_error": "In our tests on over 100 crystals, our DFT code's and VASP's mean charges of an element differed by 0.01 e in the median, and by about 0.3 e at most, in perchlorates, where our DFT code's match a calculation with all the electrons."}, "notes": ["Sites are numbered by element in the order of the structure's list, and are given only where an element's atoms differ by 0.05 e or more.", "A Bader charge is not an oxidation state: in a salt it's usually smaller, and in an alloy it also counts how the atoms share the space.", "Our own script averages the atoms' charges, and gives any maximum of the density on a bond between two like atoms of a non-metal or metalloid to those atoms.", "Electrons between the atoms, as in an electride, count as an atom's unless the density has a maximum there.", "The values leave out spin–orbit coupling.", "The remaining notes are on the crystal's structure and ground state.", "r²SCAN puts the magnetic metals Cr, Fe and Co too low in energy beside many of their compounds, so one that has been made can seem unstable, most of all where that element is among its competing phases.", "r²SCAN can give a metal moments that are too large, or that the real one lacks, and can choose the wrong order."], "values": {"mean_charges_e": {"W": 0.7, "Co": -0.23}, "charges_of_unlike_sites_e": {"Co1": -0.3, "Co2": -0.25, "Co3": -0.16}, "mean_basin_volumes_Å3": {"W": 13.4, "Co": 10.8}}, "structure": {"cell": {"a": 3.592, "c": 14.222}, "sites": [["W", "4e", 0, 0, 0.1262], ["Co", "4c", 0, 0.5, 0], ["Co", "4d", 0, 0.5, 0.25], ["Co", "4e", 0, 0, 0.3779]], "relaxed_in": "r²SCAN", "starting_structure": "a calculated one from the Alexandria database"}, "ground_state": {"method": "r²SCAN", "program": "our DFT code", "energy_above_hull_meV_per_atom": 140, "magnetic_order": "antiferromagnetic"}, "notes_on_the_results": {"notes": ["The remaining notes are on the crystal's structure and ground state.", "Another structure of this formula, a measured one (COD 1524836) in space group P6_3/mmc, lies 52 meV per atom below the crystal."]}, "run_times": {"this_property": ["Our DFT code, r²SCAN single point with Bader charges (16 atoms, 512 k-points, spin-polarised): 77 s on 16 vCPUs (AMD EPYC)."]}}